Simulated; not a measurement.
{"formula": "Ag6AuIn", "space_group": "P-6m2", "property": "orbital make-up of the electronic states", "method": {"name": "r²SCAN, with Löwdin's projections of the states", "program": "our DFT code", "known_error": "In our tests on 61 crystals, our DFT code and VASP agreed within 0.05 eV on a centre and 1 point on a share nine times in ten, but another choice of orbitals often changes a share by 10 to 60% of itself, and typically moves a centre by 0.1 eV, or by 0.3 for an early metal's d and 0.7 for a metal's p."}, "notes": ["Our DFT code projects the states on free atoms' orbitals, made orthogonal by Löwdin's method, and our own script averages over energy, so counts and shares are approximate.", "A shell's centre is the mean energy of the middle 80% of its filled states, over all its element's atoms, and its marks are the means around their 10% and 90% points. Its count includes its share of the bonds, so a formally empty shell has one too.", "Energies are from the Fermi level, and states are counted down to −12 eV, or −17 for In 5s and In 5p. A shell may have gaps between its marks, so its centre is a mean and needn't be a level. Weight in a distant band can pull a mark far out, and the centre too.", "Densities of states are of both spins, and are converged to about 5%, except beside narrow peaks and in dips. Those at the Fermi level are averaged over about 0.1 eV, so beside a steep edge they take in its tail.", "These states are calculated without spin–orbit coupling, which would split Au 5d and In 5p."], "caution": "Some of these results are doubtful; see the notes after them.", "values": {"filled_shells": {"Ag 4d": {"electrons_per_atom": 9.8, "centre_eV": -4.87, "lower_mark_eV": -6.2, "upper_mark_eV": -3.5}, "Au 5d": {"electrons_per_atom": 9.8, "centre_eV": -4.23, "lower_mark_eV": -6.1, "upper_mark_eV": -2.9}, "In 5s": {"electrons_per_atom": 1.4, "centre_eV": -5.97, "lower_mark_eV": -8.3, "upper_mark_eV": -1.3}, "In 5p": {"electrons_per_atom": 2.7, "centre_eV": -3.21, "lower_mark_eV": -6.4, "upper_mark_eV": -0.4}}, "states_at_the_fermi_level_per_eV_per_atom": 0.23, "mean_states_per_eV_per_atom_in_ranges_from_the_fermi_level": {"−1.5 to 0 eV": 0.28, "−0.3 to 0 eV": 0.28, "0 to 0.3 eV": 0.22, "0 to 1.5 eV": 0.26}, "shares_at_the_fermi_level_percent": {"In 5p": 28, "Ag 4d": 13, "In 5s": 4, "Au 5d": 3, "the rest": 51}, "states_at_the_fermi_level_per_eV_per_atom_of_its_element": {"Ag 4d": 0.039, "Au 5d": 0.061, "In 5s": 0.076, "In 5p": 0.52}}, "structure": {"cell": {"a": 5.864, "c": 4.781}, "sites": [["Ag", "3j", 0.5016, 0.4984, 0], ["Ag", "3k", 0.8326, 0.1674, 0.5], ["Au", "1a", 0, 0, 0], ["In", "1d", "1/3", "2/3", 0.5]], "relaxed_in": "r²SCAN", "starting_structure": "a calculated one from the Alexandria database"}, "ground_state": {"method": "r²SCAN", "program": "our DFT code", "energy_above_hull_meV_per_atom": 20, "magnetic_order": "none"}, "notes_on_the_results": {"notes": ["Within 1.5 eV of the Fermi level the density of states, per eV and atom and averaged over about 0.1 eV, is highest (0.32) at −0.85 eV. Within 1.5 eV of the Fermi level it is lowest (0.21) at +0.15 eV.", "The rest of the states lies in shells that aren't named, such as most elements' outer s, or in no orbital, as between the atoms. At the Fermi level it is so large that the named shells are a poor description. Most metals' empty p shells aren't projected on, so their neighbours' counts and shares take in part of that weight."]}, "run_times": {"this_property": ["Our DFT code, r²SCAN single point with density of states (8 atoms, 392 k-points, 2,366-point k-mesh for the density of states): 71 s on 4 vCPUs (AMD EPYC)."]}}